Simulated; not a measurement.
{"formula": "Bi2Ga4O9", "space_group": "Pbam", "property": "a first look at the mean thermal expansion and, from orthorhombic up, each axis's", "method": {"name": "quasi-harmonic phonons in a learned potential, starting from the crystal as relaxed in r²SCAN", "program": "the learned potential PET-OMAD", "settings": {"potential": "PET-OMAD"}, "in_general": "The potential, not DFT, relaxes the crystal, whose phonons are calculated with it pulled and pushed. Grüneisen's relation gives the expansion, at the volume of 0 K. A potential's phonons can change erratically with strain. Which axis expands most is often wrong. The potential gives the forces and stresses. Our own scripts relax the crystal and take its compliance and force constants by finite differences, phonopy interpolates those, and the scripts sum over the modes."}, "caution": "Some of these results are doubtful; see the notes after them.", "values": {"mean_linear_thermal_expansion_at_300_K_by_a_learned_potential_in_10⁻⁶/K": null, "mean_linear_thermal_expansion_from_300_to_1000_K_by_a_learned_potential_in_10⁻⁶/K": null, "mean_Grüneisen_parameter_at_300_K_by_a_learned_potential": null, "thermal_pressure_coefficient_at_300_K_by_a_learned_potential_in_MPa/K": null, "Reuss_bulk_modulus_at_300_K_by_a_learned_potential_in_GPa": null, "heat_capacity_at_constant_pressure_at_300_K_by_a_learned_potential_in_J/(K·mol_of_atoms)": null, "thermal_expansion_along_a_at_300_K_by_a_learned_potential_in_10⁻⁶/K": null, "thermal_expansion_along_b_at_300_K_by_a_learned_potential_in_10⁻⁶/K": null, "thermal_expansion_along_c_at_300_K_by_a_learned_potential_in_10⁻⁶/K": null}, "structure": {"cell": {"a": 7.965, "b": 8.311, "c": 5.906}, "sites": [["Bi", "4g", 0.1748, 0.3297, 0], ["Ga", "4e", 0, 0, 0.2582], ["Ga", "4h", 0.1493, 0.6632, 0.5], ["O", "2d", 0, 0.5, 0.5], ["O", "4g", 0.1473, 0.0685, 0], ["O", "4h", 0.1321, 0.0926, 0.5], ["O", "8i", 0.1301, 0.7929, 0.2433]], "relaxed_in": "r²SCAN", "starting_structure": "a measured one from the Crystallography Open Database"}, "notes_on_the_results": {"notes": ["Thermal expansion, quasi-harmonic to first order, in the learned potential PET-OMAD, which learned PBEsol: not settled, since on a structure that the potential relaxed and DFT didn't, the crystal's phonons, averaged over its pulls and pushes, have an imaginary mode of 81i cm⁻¹ at q = (0.06, 0.31, 0.04), which has 79% of its kinetic energy on O. It may be unstable, or turn so under a slight strain, but a potential can also invent such a mode. Here q is in the reciprocal axes of the conventional cell."]}, "run_times": {"this_calculation": ["The learned potential PET-OMAD, relaxation (30 atoms): 11 s on 4 vCPUs (AMD EPYC).", "The learned potential PET-OMAD, relaxation, and quasi-harmonic phonons in supercells (30-atom unit cell): 10 min on 4 vCPUs (AMD EPYC).", "Together these used 42 vCPU-minutes."]}}